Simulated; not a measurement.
{"formula": "MnGaAlSe4", "space_group": "I-4", "property": "altermagnetism and spin splitting", "method": {"name": "r²SCAN+rVV10", "program": "dft", "known_error": "Its classing of a given order agreed with a second analysis for all 137 antiferromagnets in our tests, so it is as sure as the calculated order and structure."}, "notes": ["These values belong to the calculated collinear order, which may well not be the real one, and another order would have others.", "In the calculated order, spins are opposed in half of the Mn–Mn pairs at 5.67 Å and in half at 6.70 Å. The real crystal's pattern can be another.", "The remaining notes are on the crystal's structure and ground state.", "Without a U, the gap in r²SCAN+rVV10 of a compound with moments on an open d shell can be several times too narrow.", "r²SCAN+rVV10 can choose the wrong magnetic order, or give one to a crystal that really has none."], "values": {"is_altermagnet": false, "largest_spin_moment_within_a_sphere_μB": 4.29}, "structure": {"cell": {"a": 5.668, "c": 10.735}, "sites": [["Mn", "2a", 0, 0, 0], ["Ga", "2b", 0, 0, 0.5], ["Al", "2c", 0, 0.5, 0.25], ["Se", "8g", 0.2343, 0.2471, 0.6352]], "relaxed_in": "r²SCAN+rVV10", "starting_structure": "a calculated one from the Open Quantum Materials Database"}, "ground_state": {"method": "r²SCAN+rVV10", "program": "dft", "energy_above_hull_meV_per_atom": 0, "magnetic_order": "antiferromagnetic"}, "notes_on_the_results": {"notes": ["It isn't an altermagnet, since a translation takes one spin's atoms to the other's, which makes the two spins' bands the same at every k-point. None of the orders that were searched is one."]}}